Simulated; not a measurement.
{"formula": "La4N3S", "space_group": "R-3m", "property": "electric field gradients and quadrupole couplings", "method": {"name": "r²SCAN", "program": "dft", "known_error": "In our tests on 74 crystals, 83 quadrupole couplings of various elements lay typically 10% from the measured ones, and within 25% four times in five, though small ones can be far off."}, "notes": ["The gradients are for atoms at rest. Vzz is the tensor's principal value of largest size. A coupling is the size of eQVzz/h, for the isotope's tabulated quadrupole moment Q (Stone, IAEA, INDC(NDS)-0833, 2021). A site's number counts its element's sites in the structure's order."], "caution": "Some of these results are doubtful; see the notes after them.", "structure": {"cell": {"a": 3.811, "c": 38.597}, "sites": [["La", "6c", 0, 0, 0.1146], ["La", "6c", 0, 0, 0.3711], ["N", "3a", 0, 0, 0], ["N", "6c", 0, 0, 0.2515], ["S", "3b", 0, 0, 0.5]], "relaxed_in": "r²SCAN", "starting_structure": "a guess, made by putting other elements into another crystal's structure, and relaxing or resizing it with learned potentials"}, "values": {"sites": {"La1": {"Vzz_1e21_V_per_m2": 1.97, "asymmetry": 0.0, "isotope": "139La", "quadrupole_coupling_size_MHz": 9.79, "highest_NQR_line_MHz": 2.1}, "La2": {"Vzz_1e21_V_per_m2": 0.71, "asymmetry": 0.0, "isotope": "139La", "quadrupole_coupling_size_MHz": 3.55, "highest_NQR_line_MHz": 0.762}, "N1": {"Vzz_1e21_V_per_m2": 0.58, "asymmetry": 0.0, "Vzz_axis": "along c", "isotope": "14N", "quadrupole_coupling_size_MHz": 0.288, "highest_NQR_line_MHz": 0.216}, "N2": {"Vzz_1e21_V_per_m2": 0.49, "asymmetry": 0.0, "Vzz_axis": "along c", "isotope": "14N", "quadrupole_coupling_size_MHz": 0.243, "highest_NQR_line_MHz": 0.182}, "S": {"Vzz_1e21_V_per_m2": 0.76, "asymmetry": 0.0, "isotope": "33S", "quadrupole_coupling_size_MHz": 1.27, "highest_NQR_line_MHz": 0.634}}}, "ground_state": {"method": "r²SCAN", "program": "dft", "energy_above_hull_meV_per_atom": 0, "magnetic_order": "none"}, "notes_on_the_results": {"notes": ["By Löwdin's projections, N1's p orbital along the axis of Vzz holds 1.37 electrons, and the two across it 1.38 each on average; N2's p orbital along the axis of Vzz holds 1.37 electrons, and the two across it 1.38 each on average. These counts move charge from anions to cations, so they compare only between sites with like neighbours, and to about 0.03 electron. In our tests an imbalance of under 0.2 electron followed the gradient poorly.", "At La1, La2 and S, a coarser mesh of k-points may change the gradient by up to a quarter, or by 0.04 × 10²¹ V/m² where it is small."]}, "run_times": {"this_property": ["r²SCAN single point with electric field gradients, 2 runs (8 atoms): 8 s (1,352 k-points) and 13 s (2,646 k-points) on 16 vCPUs (AMD EPYC).", "r²SCAN single point (8 atoms, 675 k-points): 25 s on 4 vCPUs (AMD EPYC).", "Together these used 7.3 vCPU-minutes."]}}